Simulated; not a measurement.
{"formula": "K2Fe(SO4)2·2H2O", "space_group": "P-1", "property": "relaxed structure and formation energy", "method": {"name": "r²SCAN+U (U = 2.5 eV on Fe)", "program": "dft", "known_error": "On oxides and halides with a U in our tests, it missed measured formation enthalpies by 0.03 eV per atom and volumes by 1% on average. Its competing phases and elements may have used any of our builds. Put on one zero, their energies agreed within 0.13 meV per atom in nine of ten, but about one magnetic run in fifty ended in another state."}, "notes": ["DFT took every step of the relaxation. No distortion of lower symmetry was looked for, except any that an order of spins or orbitals brings, so the crystal may be unstable against one.", "The hull is built from a list of measured and predicted phases of these elements, in the same method. Most of those were relaxed by a learned potential and then loosely by DFT, which in a few left the potential's cell as it was.", "The energies of the metals with a U, and of O₂, F₂ and Cl₂, each have a shift that is fitted to measured formation enthalpies.", "The formation energy leaves out zero-point energy, which matters with so much hydrogen.", "A label such as H1 counts that element's sites, in the structure's order.", "The formation energy is relative to bcc K, Fe's fitted energy, H₂ molecules, orthorhombic S₈ and O₂'s fitted energy.", "Its gap is called direct or indirect in the zone of the magnetic cell, which is twice as large as the crystal's primitive cell and folds its bands.", "In our tests on oxides, the gap in r²SCAN with a U missed measured ones by 0.5 eV on average, and was about as often too wide as too narrow.", "r²SCAN+U can choose the wrong magnetic order, or give one to a crystal that really has none."], "caution": "Some of these results are doubtful; see the notes after them.", "structure": {"cell": {"a": 5.384, "b": 6.466, "c": 7.277, "alpha": 110.37, "beta": 95.7, "gamma": 105.89}, "sites": [["K", "2i", 0.2841, 0.6777, 0.2618], ["Fe", "1a", 0, 0, 0], ["H", "2i", 0.1334, 0.9649, 0.6725], ["H", "2i", 0.1646, 0.1611, 0.3969], ["S", "2i", 0.3618, 0.6923, 0.7772], ["O", "2i", 0.0355, 0.0152, 0.3011], ["O", "2i", 0.1576, 0.7265, 0.9011], ["O", "2i", 0.2696, 0.4487, 0.6324], ["O", "2i", 0.4015, 0.857, 0.6749], ["O", "2i", 0.3877, 0.261, 0.0847]], "relaxed_in": "r²SCAN+U (U = 2.5 eV on Fe)", "before_relaxation": {"source": "a calculated one from the Materials Project", "space_group": "P-1", "cell": {"a": 5.34, "b": 6.755, "c": 7.469, "alpha": 109.84, "beta": 94.8, "gamma": 105.75}, "sites": [["K", "2i", 0.2892, 0.6719, 0.2546], ["Fe", "1a", 0, 0, 0], ["H", "2i", 0.1069, 0.9335, 0.6604], ["H", "2i", 0.2042, 0.1339, 0.3723], ["S", "2i", 0.3542, 0.6909, 0.7783], ["O", "2i", 0.0421, 0.0127, 0.2962], ["O", "2i", 0.1478, 0.7296, 0.9018], ["O", "2i", 0.2666, 0.455, 0.6489], ["O", "2i", 0.387, 0.8399, 0.666], ["O", "2i", 0.3907, 0.2543, 0.0872]]}}, "values": {"formation_energy_eV_per_atom": -1.663, "energy_above_hull_meV_per_atom": 0, "band_gap_eV": 3.65, "gap_is_direct": true, "least_direct_gap_eV": 3.65, "density_g_per_cm3": 2.7, "volume_Å3_per_atom": 11.74, "magnetic_order": "antiferromagnetic", "kind_of_order_is_decided_in_this_method": true, "net_moment_μB_per_formula_unit": 0.0, "dimensions_of_bonding": 3, "is_polar": false, "nearest_neighbours_Å": {"H–O": 0.97, "S–O": 1.47, "Fe–O": 2.1, "K–O": 2.75}, "neighbours": {"K": "9 O at 2.75 to 3.29 Å [1 more O at 3.50 Å]", "Fe": "6 O (2 at 2.10, 2 at 2.15 and 2 at 2.16 Å) [FeO₆ octahedron, angles 86 to 94°]", "H1 and H2": "1 O at 0.97 to 0.98 Å, facing 1 O at 1.77 to 1.93 Å (O–H···O 153 to 158°)", "S": "4 O at 1.47 to 1.50 Å", "O1": "2 H at 0.97 and 0.98 Å (103° apart), 1 Fe at 2.15 Å and 1 K at 2.81 Å", "O2": "1 S at 1.50 Å, 1 Fe at 2.10 Å (S–O–Fe 132°) and 2 K at 2.79 Å", "O3 and O4": "1 S at 1.47 to 1.48 Å and 2 K at 2.75 to 3.12 Å", "O5": "1 S at 1.49 Å, 1 Fe at 2.16 Å (S–O–Fe 133°) and 2 K at 2.79 and 3.29 Å"}, "shortest_distances_of_other_pairs_Å": {"K–S": 3.4, "K–Fe": 3.77}, "lowest_mixture_of_other_formulas": [{"formula": "K2Fe(SO4)2·4H2O", "space_group": "P2_1/c", "share_of_atoms": 0.439, "formation_energy_eV_per_atom": -1.529, "structure_is_from": "the Materials Project"}, {"formula": "FeSO4·H2O", "space_group": "C2/c", "share_of_atoms": 0.316, "formation_energy_eV_per_atom": -1.484}, {"formula": "K2SO4", "space_group": "Pnma", "share_of_atoms": 0.246, "formation_energy_eV_per_atom": -2.132, "structure_is_from": "the Materials Project"}], "energy_above_that_mixture_meV_per_atom": 0}, "notes_on_the_results": {"notes": ["Through its 6 O, Fe shares corners with 4 S. Through its 4 O, S shares corners with 2 Fe. That count leaves out K.", "Another structure of this formula, one from the Materials Project in space group P-1 too, lies 1 meV per atom below the crystal, which counts as a tie, and has nearly the same volume.", "Occupations of the d shells' natural orbitals, out of 1 for each spin, with U = 2.5 eV on Fe: Fe, majority 1.00 × 3, 0.99 × 2 and minority 0.99, 0.10, 0.08, 0.03, 0.02.", "The electrons with a U may settle in several states, and this is the lowest that a search found in this cell."]}, "run_times": {"relaxation_and_ground_state": ["The learned potential PET-OMat, first guess at the structure, which DFT may not use (19 atoms): 9 s on 4 vCPUs (Intel Xeon).", "r²SCAN+U single point, 44 runs (spin-polarised): from 8 s (19 atoms, 36 k-points, light settings) to 82 s (38 atoms, 105 k-points) on 16 vCPUs (AMD EPYC), summing to 12 min.", "r²SCAN+U single point, 2 runs (19 atoms, 36 k-points, light settings): 9 s each on 4 vCPUs (AMD EPYC).", "r²SCAN+U search for the lowest filling of the orbitals, 3 runs (spin-polarised, light settings): from 53 s (19 atoms, 12 k-points) to 4.4 min (38 atoms, 8 k-points) on 4 vCPUs (AMD EPYC), summing to 7.0 min.", "r²SCAN+U search for the lowest filling of the orbitals (38 atoms, 8 k-points, spin-polarised, light settings): 21 s on 16 vCPUs (AMD EPYC).", "r²SCAN+U relaxation, 3 runs (19 atoms, spin-polarised): from 20 s (36 k-points, 8 steps) to 25 s (45 k-points, 7 steps) on 16 vCPUs (AMD EPYC), summing to 67 s.", "r²SCAN+U single point with band energies, 2 runs (38 atoms, 105 k-points, spin-polarised): 62 s (bands at 51 k-points) and 2.0 min (bands at 107 k-points) on 16 vCPUs (AMD EPYC).", "Together these used 4.8 vCPU-hours."]}}